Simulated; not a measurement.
{"formula": "Ba2LaFe3O9", "space_group": "P-3m1", "property": "surface energy and band edges", "of": {"face": "(0 1 -1 1)", "terminations": ["Fe3O5 (out of Fe3O6), with Ba2LaO3 at 1.95 Å beneath it as cut", "O (out of Fe3O6), with Ba2LaO3 at 1.90 Å beneath it as cut"]}, "method": {"name": "r²SCAN on a slab, with HSE06 for the band edges that are marked so", "program": "dft", "known_error": "We haven't tested such a face's values against measurement."}, "notes": ["The slab was started in the crystal's magnetic order, and no other was tried at the face.", "The surface stress is rough: in our test on one face of a metal, it went from 0.8 to 1.9 N/m with the mesh and the thickness.", "The moments are sizes, for each element's outermost atoms, however deep those lie. Each is within a sphere whose radius is about 0.4 of its atom's shortest bond, so a change in that bond at the face changes the value by that alone.", "The cut shares one plane's atoms unevenly between the two sides, and a face that ends in a whole plane can have very different values.", "The slab's two sides differ, so its energy and stress are their means, and any pair of numbers is in the order of the terminations.", "The slab's atoms weren't shaken in DFT, so any distortion that orders the orbitals at the face may have been missed. In our tests with a U on six faces whose ions have a choice of orbitals, shaking lowered two surface energies, by 12 and 23%.", "The slab is bare and stoichiometric. A learned potential (PET-OMat) chose its cut and starting positions, from which r²SCAN relaxed it, with its middle held. A reconstruction may have been missed.", "The remaining notes are on the crystal's structure and ground state.", "r²SCAN can choose the wrong magnetic order, or give one to a crystal that really has none."], "caution": "Some of these results are doubtful; see the notes after them.", "values": {"mean_surface_energy_J_per_m2": null, "ionisation_energy_eV": null, "electron_affinity_eV": null, "mean_tensile_surface_stress_averaged_over_directions_N_per_m": 0.2, "outer_atoms_move_out_from_slab_middle_A": [{"O": {"least": -0.1, "greatest": 0.38}, "Fe": 0.02}, {"O": -0.71}], "moment_within_spheres_of_topmost_atoms_μB": [{"Fe": {"least": 2.79, "greatest": 3.51}}, {"Fe": {"least": 2.87, "greatest": 3.6}}], "their_moment_within_spheres_in_the_crystal_μB": [{"Fe": {"least": 2.91, "greatest": 3.6}}, {"Fe": {"least": 2.91, "greatest": 3.6}}]}, "structure": {"cell": {"a": 5.555, "c": 6.801}, "sites": [["Ba", "2d", "1/3", "2/3", 0.3362], ["La", "1a", 0, 0, 0], ["Fe", "1b", 0, 0, 0.5], ["Fe", "2d", "1/3", "2/3", 0.8316], ["O", "3e", 0.5, 0, 0], ["O", "6i", 0.1647, 0.8353, 0.6808]], "relaxed_in": "r²SCAN", "starting_structure": "a calculated one from the Materials Project", "slab": {"atoms": 150, "thickness_A": 19.6, "surface_cell": {"a": 5.55, "b": 16.66, "gamma": 90.0}}}, "ground_state": {"method": "r²SCAN", "program": "dft", "energy_above_hull_meV_per_atom": 22, "magnetic_order": "antiferromagnetic"}, "notes_on_the_results": {"notes": ["Relaxed in a learned potential, the crystal would itself distort in this face's cell. That may have lowered the surface energy by up to 0.13 J/m², so it isn't given as a value. The slab's free planes may have distorted too, so its other values are less sure.", "Once relaxed, the slab seems to have an electric field inside, which tilts its levels from one face to the other. So its levels are unreliable, and aren't given as values.", "Relaxing forms new O–O bonds of 1.48 Å.", "It moves O atoms by up to 2.4 Å, so the values are of a face that has rearranged, and may no longer end as it was cut.", "The slab has no gap. That may be because its faces have states of their own or charge passes between them, but also because its d or f electrons have filled other orbitals than in the crystal, so all its values are doubtful.", "The cut breaks 19.5 Ba–O (2.78 to 2.85 Å), 10.8 Fe–O (1.91 to 2.04 Å) and 6.5 La–O (2.71 to 2.78 Å) bonds per nm², for the two new faces together.", "In r²SCAN+U (U = 2.5 eV on Fe) the crystal has a gap of 0.16 eV. Here it's relaxed and cut without the U, which our slabs keep only for closed shells, or for magnets with a clear gap. The slab's d or f electrons may still have settled in other orbitals than the crystal's, which isn't checked directly.", "The remaining notes are on the crystal's structure and ground state.", "In its magnetic order, a distortion shifts atoms by up to 0.06 Å, which is averaged out in the structure that is given.", "Without a U, the gap in r²SCAN of a compound with moments on an open d shell can be several times too narrow."]}, "run_times": {"this_property": ["The learned potential PET-OMat, first guess at the structure, which DFT may not use (30 atoms): 14 s on 4 vCPUs (Intel Xeon).", "The learned potential PET-OMat, screening and relaxations of candidate slabs, 5 runs: from 2.5 min (at most 96 atoms, 1 face) to 10 min (at most 200 atoms, 7 faces) on 16 vCPUs (AMD EPYC), summing to 26 min.", "r²SCAN single point, 30 runs (spin-polarised): from 20 s (30 atoms, 108 k-points) to 30 min (120 atoms, 60 k-points, cell with vacuum) on 16 vCPUs, summing to 3.0 h.", "r²SCAN single point, 16 runs (spin-polarised, cell with vacuum): from 8.2 min (150 atoms, 40 k-points) to 33 min (180 atoms, 30 k-points) on 32 vCPUs, summing to 4.6 h.", "r²SCAN relaxation in a fixed cell, 11 runs (spin-polarised, cell with vacuum): from 4.0 min (90 atoms, 8 k-points, 8 steps) to 15 min (90 atoms, 21 k-points, 10 steps) on 16 vCPUs (AMD EPYC), summing to 93 min.", "r²SCAN relaxation in a fixed cell, 7 runs (spin-polarised, cell with vacuum): from 7.3 min (120 atoms, 14 k-points, 6 steps) to 32 min (180 atoms, 14 k-points, 9 steps) on 32 vCPUs, summing to 2.1 h.", "HSE06 single point with band energies (30 atoms, 36 k-points, bands at 2 k-points, spin-polarised): 2.5 min on 16 vCPUs (AMD EPYC).", "PBEsol+U single point (30 atoms, 9 k-points, spin-polarised): 13 s on 4 vCPUs (Intel Xeon).", "HSE06 single point, 4 runs (spin-polarised): from 49 s (30 atoms, 36 k-points) to 35 min (90 atoms, 8 k-points, cell with vacuum) on 16 vCPUs (AMD EPYC), summing to 82 min.", "HSE06 single point, 3 runs (90 atoms, 8 k-points, spin-polarised, cell with vacuum): 17 to 27 min each on 32 vCPUs (Intel Xeon), summing to 68 min.", "r²SCAN single point with band energies (30 atoms, 36 k-points, bands at 1 k-point, spin-polarised): 24 s on 4 vCPUs (AMD EPYC).", "r²SCAN single point with band energies (150 atoms, 40 k-points, bands at 18 k-points, spin-polarised, cell with vacuum): 9.4 min on 32 vCPUs (AMD EPYC).", "r²SCAN single point with band energies (30 atoms, 81 k-points, bands at 1 k-point, spin-polarised): 16 s on 16 vCPUs (AMD EPYC).", "Together these used 359 vCPU-hours.", "These runs were for 9 cuts of its faces together."]}}